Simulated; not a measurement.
{"formula": "RbSnH3", "space_group": "Pnma", "property": "refractive index and optical absorption", "method": {"name": "r²SCAN by independent particles, moved to HSE06's gap, without excitons, local fields, phonons or spin–orbit coupling", "program": "dft", "known_error": "In our tests on 54 crystals with direct gaps over 1.2 eV, it missed the refractive index measured below the gap by 3% on average, while Abbe numbers were about a quarter too high, and absorption near the edge was often only half the measured."}, "notes": ["The onsets share the error of HSE06's gap. In our tests on 150 semiconductors to which it gave 1 to 4 eV, HSE06 missed the measured gap by 0.3 eV on average, and was up to about 1 eV too narrow in ionic ones.", "The remaining notes are on the crystal's structure and ground state.", "The gap in r²SCAN is typically 20 to 30% too narrow, by our tests."], "values": {"refractive_index_at_long_wavelengths": 1.98, "electronic_permittivity": 3.91, "refractive_index_at_589_nm": 2.12, "refractive_index_at_589_nm_by_polarisation": {"along a": 2.07, "along b": 2.21, "along c": 2.06}, "birefringence_at_long_wavelengths": 0.082, "birefringence_at_589_nm": 0.146, "abbe_number": 8.4, "onset_of_direct_absorption_at_1_per_μm_eV": 3.17, "onset_above_band_gap_eV": 0.02, "onset_of_direct_absorption_at_10_per_μm_eV": 3.35, "direct_absorption_at_589_nm_per_μm": 0, "efficiency_of_an_ideal_solar_cell_0.5_μm_thick_by_direct_absorption_percent": 3.0}, "structure": {"cell": {"a": 9.545, "b": 5.834, "c": 7.554}, "sites": [["Rb", "4c", 0.1819, 0.25, 0.1441], ["Sn", "4c", 0.0497, 0.25, 0.6451], ["H", "4c", 0.3662, 0.25, 0.8019], ["H", "8d", 0.0824, 0.0291, 0.8077]], "relaxed_in": "r²SCAN", "starting_structure": "a guess, made by putting other elements into a known structure and scaling its cell"}, "ground_state": {"method": "r²SCAN", "program": "dft", "energy_above_hull_meV_per_atom": 23, "magnetic_order": "none"}, "notes_on_the_results": {"notes": ["Every transition is moved up by 0.37 eV, which makes the least direct gap 3.14 eV, as in HSE06. That is also its band gap.", "The transition across r²SCAN's least direct gap, at Γ, is allowed: its Kane energy 2|p|²/m is 2.27 eV, as a mean over polarisations (0.00 along a, 6.8 along b and 0.00 along c). That is summed over the 2 transitions within about 0.03 eV of the lowest.", "Some polarisation reaches 1 per μm at 3.14 eV, and at 3.37 eV all of them do, a spread of 0.23 eV. By axis, it is first reached at 3.30 eV along a, 3.14 eV along b and 3.37 eV along c.", "Up to 10 eV, the mean ε₂, smoothed by 0.1 eV, has peaks of 6.0 at 4.0 eV and 4.7 at 6.2 eV.", "Sunlight (AM1.5G) offers 1.2 mA/cm² above the band gap of 3.14 eV, of which a film 500 nm thick on a mirror, with no reflection at its front, absorbs 1.1. With only the radiative loss of a perfect absorber with that gap, a film's efficiency would be 3.0%."]}, "run_times": {"this_property": ["HSE06 single point with band energies (20 atoms, 24 k-points, bands at 2 k-points): 24 s on 16 vCPUs (Intel Xeon).", "r²SCAN single point with independent-particle optics (20 atoms, 54 k-points, 132 bands, k·p interpolation between the k-points): 79 s on 4 vCPUs (Intel Xeon).", "r²SCAN single point with independent-particle optics (20 atoms, 54 k-points, 1 k-point for the optics, 37 empty bands): 23 s on 4 vCPUs (Intel Xeon).", "Together these used 13 vCPU-minutes."]}}